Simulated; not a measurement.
{"formula": "Sr3In2Sn4", "space_group": "C2/m", "property": "relaxed structure and formation energy", "method": {"name": "r²SCAN", "program": "dft", "known_error": "On alloys and other crystals with few anions or none in our tests, it missed measured formation enthalpies by 0.05 eV per atom and volumes by 1.5% on average. Its competing phases and elements may have used any of our builds. Put on one zero, their energies agreed within 0.13 meV per atom in nine of ten, but about one magnetic run in fifty ended in another state."}, "notes": ["A learned potential took the relaxation's first steps, and DFT finished it. No distortion of lower symmetry was looked for, except any that an order of spins or orbitals brings, so the crystal may be unstable against one.", "The values with spin–orbit coupling rest on a further run, with no atom moved. All the others leave it out.", "The hull is built from a list of measured and predicted phases of these elements, in the same method. Most of those were relaxed by a learned potential and then loosely by DFT, which in a few left the potential's cell as it was.", "The states at the Fermi level are averaged over about 0.1 eV.", "A label such as Sr1 counts that element's sites, in the structure's order.", "The formation energy is relative to fcc Sr (ferromagnetic in r²SCAN, unlike the real metal; the moments lower that metal by about 8 meV per Sr atom), tetragonal In and grey Sn.", "Our list of phases has no other structure of this formula, so none was compared.", "r²SCAN puts grey tin, the reference for Sn, about 0.1 eV per atom too far below white tin, the metal (against the real difference in Mehl et al., arXiv:2010.07168). So a metal's formation energy can be about 0.1 eV too high for each Sn atom, as our fit to measured intermetallics also finds, with a wide scatter. That changes its energy above the hull only where elemental Sn is a competing phase."], "structure": {"cell": {"a": 13.38, "b": 4.631, "c": 9.9, "beta": 111.02}, "sites": [["Sr", "2a", 0, 0, 0], ["Sr", "4i", 0.384, 0, 0.3133], ["In", "4i", 0.2979, 0, 0.6552], ["Sn", "4i", 0.0885, 0, 0.3884], ["Sn", "4i", 0.2989, 0, 0.955]], "relaxed_in": "r²SCAN", "before_relaxation": {"source": "a calculated one from the Alexandria database", "space_group": "C2/m", "cell": {"a": 13.158, "b": 4.733, "c": 9.949, "beta": 110.75}, "sites": [["Sr", "2a", 0, 0, 0], ["Sr", "4i", 0.3802, 0, 0.311], ["In", "4i", 0.3006, 0, 0.6519], ["Sn", "4i", 0.0825, 0, 0.3905], ["Sn", "4i", 0.2984, 0, 0.9529]]}}, "values": {"formation_energy_eV_per_atom": -0.586, "energy_above_hull_meV_per_atom": 37, "cohesive_energy_eV_per_atom": 3.17, "band_gap_eV": 0.0, "states_at_fermi_level_per_eV_per_atom": 0.14, "unenhanced_sommerfeld_coefficient_mJ_per_K2_per_mol_of_atoms": 0.33, "density_g_per_cm3": 5.61, "volume_Å3_per_atom": 31.82, "magnetic_order": "none", "formation_energy_with_spin_orbit_eV_per_atom": -0.589, "band_gap_with_spin_orbit_eV": 0.0, "states_at_fermi_level_with_spin_orbit_per_eV_per_atom": 0.15, "dimensions_of_bonding": 3, "is_polar": false, "nearest_neighbours_Å": {"In–Sn": 2.89, "Sn–Sn": 2.95, "Sr–Sn": 3.31}, "neighbours": {"Sr1": "6 Sn (4 at 3.46 and 2 at 3.60 Å) [octahedron, angles 84 to 96°; 2 more Sn at 4.18 Å]", "Sr2": "7 Sn at 3.31 to 3.71 Å, 3 In (2 at 3.45 and 1 at 3.95 Å) and 1 Sr at 3.88 Å [1 more Sn at 4.28 Å]", "In": "4 Sn (2 at 2.89, 1 at 2.96 and 1 at 3.09 Å), 3 Sr (2 at 3.45 and 1 at 3.95 Å) and 2 In at 3.69 Å", "Sn1": "3 In (2 at 2.89 and 1 at 3.09 Å) and 5 Sr (2 at 3.46, 1 at 3.60 and 2 at 3.67 Å) [1 more Sr at 4.28 Å]", "Sn2": "2 Sn at 2.95 Å, 1 In at 2.96 Å and 5 Sr (1 at 3.31, 2 at 3.46 and 2 at 3.71 Å) [1 more Sr at 4.18 Å]"}, "lowest_mixture_of_other_formulas": [{"formula": "SrInSn", "space_group": "P6_3/mmc", "share_of_atoms": 0.667, "formation_energy_eV_per_atom": -0.633, "structure_is_by_analogy": true}, {"formula": "SrSn2", "space_group": "P6_3mc", "share_of_atoms": 0.333, "formation_energy_eV_per_atom": -0.604, "structure_is_by_analogy": true}], "energy_above_that_mixture_meV_per_atom": 37}, "notes_on_the_results": {"notes": ["The relaxed crystal is itself among the listed phases, one from Alexandria.", "No moments survive from a start with parallel spins.", "It has no gap, as the valence and conduction bands overlap, by at least 0.29 eV.", "With spin–orbit coupling it has no gap, as the valence and conduction bands overlap by at least 0.29 eV. Without it there is none, as they overlap by at least 0.29 eV. The two overlaps come from different k-points, so a change in them needn't all be the coupling's."]}, "run_times": {"relaxation_and_ground_state": ["The learned potential PET-MAD, first guess at the structure, which DFT may not use (9 atoms): 11 s on 4 vCPUs (Intel Xeon).", "r²SCAN single point, 2 runs (9 atoms): 8 s (120 k-points, light settings) and 13 s (36 k-points, spin-polarised) on 4 vCPUs (AMD EPYC).", "r²SCAN single point, 2 runs (9 atoms): 10 s (120 k-points, spin-polarised, light settings) and 12 s (375 k-points) on 16 vCPUs (AMD EPYC).", "r²SCAN relaxation (9 atoms, 144 k-points, 7 steps): 17 s on 16 vCPUs (AMD EPYC).", "r²SCAN single point with band energies, 3 runs (9 atoms, 180 k-points): from 10 s (bands at 56 k-points) to 15 s (bands at 229 k-points) on 16 vCPUs (AMD EPYC), summing to 37 s.", "r²SCAN single point with density of states (9 atoms, 81 k-points, 648-point k-mesh for the density of states): 8 s on 16 vCPUs (AMD EPYC).", "r²SCAN+SOC single point with density of states (9 atoms, 81 k-points, 648-point k-mesh for the density of states): 41 s on 16 vCPUs (AMD EPYC).", "r²SCAN+SOC single point with band energies (9 atoms, 81 k-points, bands at 12 k-points): 13 s on 16 vCPUs (AMD EPYC).", "Together these used 39 vCPU-minutes."]}}